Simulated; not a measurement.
{"formula": "ZrTaSi", "space_group": "I4/mcm", "property": "random alloy", "of": {"alloy": "(Zr1-xTax)2Si", "x": 0.5}, "method": {"name": "r²SCAN on a special quasirandom cell of 60 atoms, at 0 K and without the entropy of mixing", "program": "The DFT code, and icet 4.0 for the arrangement", "known_error": "We have no test on such alloys, and in our tests on eight alloys of two metals, the mixing energy missed the measured or fitted one by 17 meV per atom on average, and by 48 in Cu–Au."}, "notes": ["The formation energy is relative to ω-Zr (lower in r²SCAN than its usual form), bcc Ta and diamond Si."], "caution": "Some of these results are doubtful; see the notes after them.", "values": {"mixing_energy_meV_per_atom": 29.8, "interaction_parameter_eV_per_shared_site": 0.179, "formation_energy_eV_per_atom": -0.689, "net_spin_moment_μB_per_atom": 0.0, "density_g_per_cm3": 9.49, "volume_Å3_per_atom": 17.51, "volume_above_vegards_law_percent": -0.8}, "structure": {"cell": {"a": 6.368, "c": 5.182}, "sites": [[{"Zr": 0.5, "Ta": 0.5}, "8h", 0.1598, 0.6598, 0], ["Si", "4a", 0, 0, 0.25]], "relaxed_in": "r²SCAN", "starting_structure": "one between the relaxed Zr2Si and Ta2Si, both begun in the structure of Zr2Si, which is a measured one from the Crystallography Open Database"}, "ground_state": {"method": "r²SCAN", "program": "dft", "energy_above_hull_meV_per_atom": 92}, "notes_on_the_results": {"notes": ["Among measured and predicted phases the hull is of ZrTaSi (Pnma), and lies 62 meV per atom below the end members in this structure, from which the mixing energy is taken.", "The mixing energy takes the end members on the cell's own k-points, and would be 29.9 meV per atom with them on their usual meshes. In our tests on small cells of metals, the k-points left errors of up to 4 meV per atom in the mixing energy.", "Neither end member was found to have moments, and the cell was started with parallel spins on Ta. Another cell, which was started without spin, gave a mixing energy of 29.8 meV per atom, at x = 0.5. No other start was tried, so a lower state may exist.", "The cell ended with next to no moment.", "The structure is the supercell's average, in Zr2Si's symmetry, and the atoms lie up to 0.10 Å from its sites. A learned potential took the relaxation's first steps, and DFT finished it.", "The crystal lies 92 meV per atom above another structure of this formula, one from OQMD in space group Pnma. That structure has a formation energy of −0.781 eV per atom and 17.9 Å³ per atom, and is listed with 12 atoms in its primitive cell. On its own mesh of k-points, that structure's gap is zero in r²SCAN."]}, "run_times": {"this_property": ["r²SCAN single point, 6 runs (6 atoms): from 5 s (96 k-points, spin-polarised) to 32 s (1,000 k-points) on 4 vCPUs, summing to 1.8 min.", "r²SCAN relaxation (6 atoms, 7×7×7 k-mesh, 5 steps): 6 s on 4 vCPUs (AMD EPYC).", "r²SCAN relaxation (6 atoms, 768 k-points, 4 steps): 5 s on 16 vCPUs (AMD EPYC).", "r²SCAN single point with band energies (6 atoms, 360 k-points, bands at 216 k-points): 8 s on 4 vCPUs (Intel Xeon).", "The learned potential PET-MAD, first guess at the structure, which DFT may not use (6 atoms): 14 s on 4 vCPUs (AMD EPYC).", "r²SCAN single point, 5 runs (6 atoms): from 4 s (7×7×7 k-mesh, light settings) to 11 s (10×10×10 k-mesh) on 4 vCPUs (AMD EPYC), summing to 36 s.", "r²SCAN single point, 3 runs: from 16 s (6 atoms, 1,000 k-points) to 3.0 min (60 atoms, 100 k-points) on 16 vCPUs (AMD EPYC), summing to 6.2 min.", "r²SCAN relaxation (6 atoms, 360 k-points, 5 steps): 8 s on 4 vCPUs (AMD EPYC).", "r²SCAN relaxation, 3 runs (60 atoms, 48 k-points, 4 steps): from 2.6 min to 6.4 min (spin-polarised) on 16 vCPUs (AMD EPYC), summing to 15 min.", "r²SCAN single point with band energies (6 atoms, 8×8×8 k-mesh, bands at 216 k-points): 15 s on 4 vCPUs (AMD EPYC).", "The learned potential PET-OMat, relaxations of the shaken end members, with the choice of their supercell (60 atoms): 26 s on 4 vCPUs (AMD EPYC).", "icet and the learned potential PET-OMat, search for a special quasirandom structure, and its relaxation to start DFT from (60 atoms): 29 s on 4 vCPUs (AMD EPYC).", "Together these used 6.0 vCPU-hours.", "Its runs, timed or not, include those on its pure end members."]}}